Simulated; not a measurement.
{"material": "monolayer WSSe (Se side down) on Zn(0001)", "family": "contacts to monolayer semiconductors", "design": {"channel": "Se-down-WSSe", "contact": "Zn", "face": null}, "system": "monolayer WSSe (Se side down) on Zn(0001)", "channel": "WSSe (Se side down)", "contact": "Zn", "contact_structure": "hcp", "contact_face": "(0001)", "method": "One unstrained sheet on a slab of the contact, relaxed in r²SCAN+rVV10 by our DFT code, with 0.1 eV of Gaussian smearing, from a structure that the learned potential PET-MAD had chosen and relaxed. The free sheet's HSE06 band edges, with spin–orbit shifts from r²SCAN in VASP, are placed by the electrostatic potential at the sheet's innermost atoms. The values are the cells' weighted mean.", "check_against_measurements": {"summary": "Against published spectra of 18 monolayers on clean conductors (such as those of Bruix et al.), hole barriers were 0.20 eV off (root mean square, and 0.64 at worst), and the change from one channel to another 0.13 eV off, while three monolayer transistors' electron barriers (Xing et al. and Liu et al.) were 0.16 to 0.63 eV under the calculated ones. The change from one contact to another is much less sure: in those spectra it was 0.23 eV off, no better than predicting no change (0.20), and in devices, mostly of thicker flakes that were calculated as one sheet, it was 0.34 eV off against 0.42, a gain that rests on one laboratory's series, with only 5 of 14 large calculated changes measured at half their size or more. One more measured contact gave no result, as its relaxation didn't settle. A later comparison, with one spectrum each of MoSSe, WSSe, PtTe₂, phosphorene, arsenene and PbI₂ (such as that of Sakano et al.), was worse: their hole barriers were 0.38 eV off (0.73 for phosphorene), and a change of channel 0.41 eV, against 0.73 for predicting none. Beyond those, only the dichalcogenides of Mo and W, PtSe₂, InSe and GaSe were compared. The other properties, the metallic compounds and most of the other contacts weren't.", "properties": {"electron barrier": {"bar": "missed, with an error of 0.23 eV in a change of contact in spectra, against 0.20 for predicting no change, though it met the bar in devices and, over all the spectra, for a change of channel", "least_change_taken_as_resolved": "0.45 eV"}, "hole barrier": {"bar": "missed, with an error of 0.23 eV in a change of contact in spectra, against 0.20 for predicting no change, though it met the bar in devices and, over all the spectra, for a change of channel", "least_change_taken_as_resolved": "0.45 eV"}}, "failed": {"a barrier's change between two contacts, against spectra": "an error in a change of 0.23 eV, against a bar of 0.40 and 0.20 for predicting no change, though it beat that against devices"}}, "limits": "This is an ideal, clean and static contact to an undoped sheet, unlike a metal that is evaporated straight onto one. The free sheet's edges are moved rigidly, which leaves out the contact's screening of the gap and the mixing of their states. Barriers read from transistors can be far lower. Only pure Fe, Co and Ni have spin, and no charge density wave is looked for, though a contact's free top layer can relax into one. The sheet can shift one thin slab's work function by up to about 0.3 eV.", "notes": ["its edges are moved with the potential at its middle, so once carriers enter a band that lies on one side, the barriers can be off by about 0.3 eV"], "definitions": "The electron barrier is the sheet's conduction edge less the Fermi level, and the hole barrier the Fermi level less its valence edge. The spacing is between the two facing planes of atoms. The work of separation parts the two without letting either relax.", "free_sheet": {"structure": "Janus 2H", "lattice_A": [3.233, 3.233], "ionisation_energy_eV": 5.216, "electron_affinity_eV": 3.286}, "values": {"electron_barrier_eV": 0.812, "hole_barrier_eV": 1.118, "work_function_of_slab_underside_eV": 4.172, "vacuum_level_change_on_adding_sheet_eV": 0.655, "rigid_work_of_separation_J_per_m2": 0.438, "spacing_between_outer_planes_A": 3.304}, "cells": [{"contact_thickness": "4 planes", "contact_strains": [-0.0162, -0.0162], "area_A2": 108.62, "weight": 0.5, "values": {"electron_barrier_eV": 0.88, "hole_barrier_eV": 1.05, "work_function_of_slab_underside_eV": 4.236, "vacuum_level_change_on_adding_sheet_eV": 0.659, "rigid_work_of_separation_J_per_m2": 0.424, "spacing_between_outer_planes_A": 3.327}, "largest_force_eV_per_A": 0.018, "structure_from_learned_potential": {"cell_A": [[0.0, 11.199, 0.0], [-9.699, -5.6, 0.0], [0.0, 0.0, 28.048]], "symbols": ["W", "S", "Se", "W", "S", "Se", "W", "S", "Se", "W", "S", "Se", "W", "S", "Se", "W", "S", "Se", "W", "S", "Se", "W", "S", "Se", "W", "S", "Se", "W", "S", "Se", "W", "S", "Se", "W", "S", "Se", "Zn", "Zn", "Zn", "Zn", "Zn", "Zn", "Zn", "Zn", "Zn", "Zn", "Zn", "Zn", "Zn", "Zn", "Zn", "Zn", "Zn", "Zn", "Zn", "Zn", "Zn", "Zn", "Zn", "Zn", "Zn", "Zn", "Zn", "Zn", "Zn", "Zn", "Zn", "Zn", "Zn", "Zn", "Zn", "Zn", "Zn", "Zn", "Zn", "Zn", "Zn", "Zn", "Zn", "Zn", "Zn", "Zn", "Zn", "Zn", "Zn", "Zn", "Zn", "Zn", "Zn", "Zn", "Zn", "Zn", "Zn", "Zn", "Zn", "Zn", "Zn", "Zn", "Zn", "Zn", "Zn", "Zn", "Zn", "Zn", "Zn", "Zn", "Zn", "Zn", "Zn", "Zn", "Zn", "Zn"], "positions_A": [[-8.244, -2.434, 19.513], [-8.247, -0.568, 21.045], [-8.241, -0.57, 17.822], [-5.01, -2.435, 19.516], [-5.011, -0.566, 21.048], [-5.011, -0.567, 17.829], [-6.63, 0.368, 19.516], [-6.63, 2.235, 21.045], [-6.629, 2.23, 17.821], [-8.247, 3.167, 19.511], [-8.244, 5.033, 21.043], [-8.242, 5.032, 17.815], [-3.393, 0.369, 19.515], [-3.394, 2.236, 21.044], [-3.396, 2.232, 17.819], [-5.012, 3.166, 19.511], [-5.01, 5.032, 21.043], [-5.009, 5.031, 17.815], [-6.627, 5.963, 19.511], [-6.628, 7.83, 21.045], [-6.622, 7.832, 17.822], [-0.16, 0.368, 19.51], [-0.162, 2.234, 21.043], [-0.158, 2.233, 17.816], [-1.777, 3.168, 19.509], [-1.779, 5.033, 21.042], [-1.777, 5.033, 17.814], [-3.395, 5.965, 19.51], [-3.393, 7.831, 21.045], [-3.393, 7.836, 17.82], [-0.165, 5.967, 19.51], [-0.163, 7.833, 21.044], [-0.162, 7.833, 17.816], [-1.778, 8.768, 19.512], [-1.776, 10.634, 21.045], [-1.778, 10.636, 17.819], [-8.672, -3.23, 14.493], [-6.133, -2.944, 14.706], [-7.661, -0.872, 14.713], [-9.19, 1.189, 14.496], [-5.105, -0.584, 14.87], [-6.636, 1.48, 14.664], [-8.17, 3.54, 14.441], [-2.555, -0.292, 14.628], [-4.081, 1.769, 14.639], [-5.617, 3.828, 14.468], [-7.148, 5.901, 14.451], [-0.002, 0.006, 14.439], [-1.53, 2.066, 14.47], [-3.065, 4.127, 14.451], [-4.602, 6.194, 14.493], [-0.508, 4.432, 14.468], [-2.051, 6.493, 14.464], [-3.582, 8.55, 14.675], [-1.032, 8.851, 14.47], [-8.848, -1.768, 11.993], [-6.296, -1.474, 11.993], [-7.827, 0.589, 11.993], [-9.359, 2.652, 11.993], [-5.275, 0.884, 11.993], [-6.806, 2.947, 11.993], [-8.338, 5.01, 11.993], [-2.722, 1.179, 11.993], [-4.254, 3.242, 11.993], [-5.785, 5.305, 11.993], [-7.317, -3.831, 11.993], [-0.17, 1.474, 11.993], [-1.702, 3.537, 11.993], [-3.233, 5.6, 11.993], [-4.764, 7.663, 11.993], [-0.681, 5.894, 11.993], [-2.212, 7.958, 11.993], [-3.744, -1.179, 11.993], [-1.191, 10.315, 11.993], [-8.678, -3.242, 9.513], [-6.126, -2.947, 9.513], [-7.657, -0.884, 9.513], [-9.188, 1.179, 9.513], [-5.105, -0.589, 9.513], [-6.636, 1.474, 9.513], [-8.168, 3.537, 9.513], [-2.552, -0.295, 9.513], [-4.084, 1.768, 9.513], [-5.615, 3.831, 9.513], [-7.147, 5.894, 9.513], [0.0, 0.0, 9.513], [-1.531, 2.063, 9.513], [-3.063, 4.126, 9.513], [-4.594, 6.189, 9.513], [-0.51, 4.421, 9.513], [-2.042, 6.484, 9.513], [-3.573, 8.547, 9.513], [-1.021, 8.842, 9.513], [-8.848, -1.768, 7.0], [-6.296, -1.474, 7.0], [-7.827, 0.589, 7.0], [-9.359, 2.652, 7.0], [-5.275, 0.884, 7.0], [-6.806, 2.947, 7.0], [-8.338, 5.01, 7.0], [-2.722, 1.179, 7.0], [-4.254, 3.242, 7.0], [-5.785, 5.305, 7.0], [-7.317, -3.831, 7.0], [-0.17, 1.474, 7.0], [-1.702, 3.537, 7.0], [-3.233, 5.6, 7.0], [-4.764, 7.663, 7.0], [-0.681, 5.894, 7.0], [-2.212, 7.958, 7.0], [-3.744, -1.179, 7.0], [-1.191, 10.315, 7.0]]}, "structure_after_dft": {"cell_A": [[0.0, 11.199, 0.0], [-9.699, -5.6, 0.0], [0.0, 0.0, 28.048]], "symbols": ["W", "S", "Se", "W", "S", "Se", "W", "S", "Se", "W", "S", "Se", "W", "S", "Se", "W", "S", "Se", "W", "S", "Se", "W", "S", "Se", "W", "S", "Se", "W", "S", "Se", "W", "S", "Se", "W", "S", "Se", "Zn", "Zn", "Zn", "Zn", "Zn", "Zn", "Zn", "Zn", "Zn", "Zn", "Zn", "Zn", "Zn", "Zn", "Zn", "Zn", "Zn", "Zn", "Zn", "Zn", "Zn", "Zn", "Zn", "Zn", "Zn", "Zn", "Zn", "Zn", "Zn", "Zn", "Zn", "Zn", "Zn", "Zn", "Zn", "Zn", "Zn", "Zn", "Zn", "Zn", "Zn", "Zn", "Zn", "Zn", "Zn", "Zn", "Zn", "Zn", "Zn", "Zn", "Zn", "Zn", "Zn", "Zn", "Zn", "Zn", "Zn", "Zn", "Zn", "Zn", "Zn", "Zn", "Zn", "Zn", "Zn", "Zn", "Zn", "Zn", "Zn", "Zn", "Zn", "Zn", "Zn", "Zn", "Zn", "Zn"], "positions_A": [[-8.242, -2.432, 19.487], [-8.244, -0.566, 21.017], [-8.24, -0.567, 17.786], [-5.009, -2.432, 19.489], [-5.009, -0.565, 21.019], [-5.01, -0.565, 17.79], [-6.627, 0.368, 19.488], [-6.627, 2.235, 21.016], [-6.626, 2.231, 17.785], [-8.243, 3.167, 19.484], [-8.242, 5.034, 21.014], [-8.242, 5.035, 17.782], [-3.393, 0.369, 19.488], [-3.393, 2.236, 21.016], [-3.395, 2.234, 17.784], [-5.01, 3.167, 19.486], [-5.009, 5.034, 21.015], [-5.008, 5.034, 17.783], [-6.625, 5.967, 19.485], [-6.626, 7.833, 21.017], [-6.623, 7.836, 17.786], [-0.16, 0.369, 19.484], [-0.161, 2.234, 21.015], [-0.159, 2.236, 17.783], [-1.777, 3.168, 19.485], [-1.777, 5.034, 21.015], [-1.776, 5.035, 17.782], [-3.393, 5.968, 19.485], [-3.391, 7.834, 21.017], [-3.393, 7.838, 17.785], [-0.16, 5.967, 19.485], [-0.16, 7.834, 21.015], [-0.161, 7.834, 17.783], [-1.777, 8.769, 19.486], [-1.776, 10.635, 21.016], [-1.779, 10.636, 17.784], [-8.679, -3.242, 14.433], [-6.13, -2.95, 14.515], [-7.661, -0.884, 14.516], [-9.191, 1.18, 14.432], [-5.107, -0.59, 14.619], [-6.639, 1.474, 14.493], [-8.17, 3.536, 14.408], [-2.557, -0.295, 14.46], [-4.086, 1.768, 14.487], [-5.618, 3.83, 14.424], [-7.149, 5.894, 14.415], [-0.001, -0.0, 14.41], [-1.532, 2.063, 14.428], [-3.065, 4.125, 14.429], [-4.598, 6.188, 14.438], [-0.512, 4.421, 14.435], [-2.045, 6.485, 14.431], [-3.576, 8.545, 14.502], [-1.023, 8.843, 14.425], [-8.848, -1.768, 11.963], [-6.296, -1.474, 11.963], [-7.827, 0.589, 11.963], [-9.359, 2.652, 11.963], [-5.275, 0.884, 11.963], [-6.806, 2.947, 11.963], [-8.338, 5.01, 11.963], [-2.722, 1.179, 11.963], [-4.254, 3.242, 11.963], [-5.785, 5.305, 11.963], [-7.317, -3.831, 11.963], [-0.17, 1.474, 11.963], [-1.702, 3.537, 11.963], [-3.233, 5.6, 11.963], [-4.764, 7.663, 11.963], [-0.681, 5.894, 11.963], [-2.212, 7.958, 11.963], [-3.744, -1.179, 11.963], [-1.191, 10.315, 11.963], [-8.678, -3.242, 9.581], [-6.126, -2.947, 9.581], [-7.657, -0.884, 9.581], [-9.188, 1.179, 9.581], [-5.105, -0.589, 9.581], [-6.636, 1.474, 9.581], [-8.168, 3.537, 9.581], [-2.552, -0.295, 9.581], [-4.084, 1.768, 9.581], [-5.615, 3.831, 9.581], [-7.147, 5.894, 9.581], [0.0, 0.0, 9.581], [-1.531, 2.063, 9.581], [-3.063, 4.126, 9.581], [-4.594, 6.189, 9.581], [-0.51, 4.421, 9.581], [-2.042, 6.484, 9.581], [-3.573, 8.547, 9.581], [-1.021, 8.842, 9.581], [-8.848, -1.768, 7.118], [-6.296, -1.474, 7.118], [-7.827, 0.589, 7.118], [-9.359, 2.652, 7.118], [-5.275, 0.884, 7.118], [-6.806, 2.947, 7.118], [-8.338, 5.01, 7.118], [-2.722, 1.179, 7.118], [-4.254, 3.242, 7.118], [-5.785, 5.305, 7.118], [-7.317, -3.831, 7.118], [-0.17, 1.474, 7.118], [-1.702, 3.537, 7.118], [-3.233, 5.6, 7.118], [-4.764, 7.663, 7.118], [-0.681, 5.894, 7.118], [-2.212, 7.958, 7.118], [-3.744, -1.179, 7.118], [-1.191, 10.315, 7.118]]}}, {"contact_thickness": "5 planes", "contact_strains": [-0.0162, -0.0162], "area_A2": 108.62, "weight": 0.5, "values": {"electron_barrier_eV": 0.744, "hole_barrier_eV": 1.186, "work_function_of_slab_underside_eV": 4.107, "vacuum_level_change_on_adding_sheet_eV": 0.651, "rigid_work_of_separation_J_per_m2": 0.451, "spacing_between_outer_planes_A": 3.282}, "largest_force_eV_per_A": 0.016, "structure_from_learned_potential": {"cell_A": [[0.0, 11.199, 0.0], [-9.699, -5.6, 0.0], [0.0, 0.0, 30.637]], "symbols": ["W", "S", "Se", "W", "S", "Se", "W", "S", "Se", "W", "S", "Se", "W", "S", "Se", "W", "S", "Se", "W", "S", "Se", "W", "S", "Se", "W", "S", "Se", "W", "S", "Se", "W", "S", "Se", "W", "S", "Se", "Zn", "Zn", "Zn", "Zn", "Zn", "Zn", "Zn", "Zn", "Zn", "Zn", "Zn", "Zn", "Zn", "Zn", "Zn", "Zn", "Zn", "Zn", "Zn", "Zn", "Zn", "Zn", "Zn", "Zn", "Zn", "Zn", "Zn", "Zn", "Zn", "Zn", "Zn", "Zn", "Zn", "Zn", "Zn", "Zn", "Zn", "Zn", "Zn", "Zn", "Zn", "Zn", "Zn", "Zn", "Zn", "Zn", "Zn", "Zn", "Zn", "Zn", "Zn", "Zn", "Zn", "Zn", "Zn", "Zn", "Zn", "Zn", "Zn", "Zn", "Zn", "Zn", "Zn", "Zn", "Zn", "Zn", "Zn", "Zn", "Zn", "Zn", "Zn", "Zn", "Zn", "Zn", "Zn", "Zn", "Zn", "Zn", "Zn", "Zn", "Zn", "Zn", "Zn", "Zn", "Zn", "Zn", "Zn", "Zn", "Zn", "Zn", "Zn", "Zn", "Zn", "Zn", "Zn"], "positions_A": [[-8.257, -2.441, 22.1], [-8.261, -0.574, 23.633], [-8.253, -0.576, 20.41], [-5.024, -2.441, 22.104], [-5.025, -0.572, 23.637], [-5.024, -0.572, 20.42], [-6.644, 0.361, 22.105], [-6.643, 2.229, 23.633], [-6.643, 2.223, 20.409], [-8.261, 3.161, 22.098], [-8.258, 5.027, 23.631], [-8.256, 5.026, 20.402], [-3.407, 0.363, 22.104], [-3.408, 2.23, 23.632], [-3.41, 2.225, 20.407], [-5.026, 3.161, 22.099], [-5.024, 5.026, 23.631], [-5.023, 5.025, 20.402], [-6.64, 5.957, 22.098], [-6.641, 7.824, 23.633], [-6.635, 7.827, 20.41], [-0.173, 0.363, 22.098], [-0.176, 2.228, 23.631], [-0.172, 2.227, 20.402], [-1.79, 3.162, 22.097], [-1.792, 5.027, 23.629], [-1.79, 5.026, 20.401], [-3.408, 5.959, 22.096], [-3.406, 7.825, 23.632], [-3.406, 7.831, 20.408], [-0.178, 5.961, 22.097], [-0.177, 7.826, 23.631], [-0.176, 7.827, 20.402], [-1.791, 8.762, 22.099], [-1.79, 10.628, 23.632], [-1.792, 10.63, 20.408], [-8.669, -3.228, 17.088], [-6.133, -2.947, 17.33], [-7.66, -0.871, 17.33], [-9.187, 1.189, 17.1], [-5.104, -0.586, 17.458], [-6.634, 1.482, 17.293], [-8.168, 3.539, 17.048], [-2.549, -0.294, 17.268], [-4.076, 1.767, 17.265], [-5.614, 3.824, 17.07], [-7.146, 5.899, 17.053], [0.0, 0.006, 17.046], [-1.527, 2.064, 17.078], [-3.062, 4.125, 17.061], [-4.602, 6.193, 17.096], [-0.506, 4.432, 17.075], [-2.05, 6.491, 17.067], [-3.58, 8.545, 17.303], [-1.032, 8.85, 17.071], [-8.848, -1.768, 14.583], [-6.296, -1.474, 14.583], [-7.827, 0.589, 14.583], [-9.359, 2.652, 14.583], [-5.275, 0.884, 14.583], [-6.806, 2.947, 14.583], [-8.338, 5.01, 14.583], [-2.722, 1.179, 14.583], [-4.254, 3.242, 14.583], [-5.785, 5.305, 14.583], [-7.317, -3.831, 14.583], [-0.17, 1.474, 14.583], [-1.702, 3.537, 14.583], [-3.233, 5.6, 14.583], [-4.764, 7.663, 14.583], [-0.681, 5.894, 14.583], [-2.212, 7.958, 14.583], [-3.744, -1.179, 14.583], [-1.191, 10.315, 14.583], [-8.678, -3.242, 12.056], [-6.126, -2.947, 12.056], [-7.657, -0.884, 12.056], [-9.188, 1.179, 12.056], [-5.105, -0.589, 12.056], [-6.636, 1.474, 12.056], [-8.168, 3.537, 12.056], [-2.552, -0.295, 12.056], [-4.084, 1.768, 12.056], [-5.615, 3.831, 12.056], [-7.147, 5.894, 12.056], [0.0, 0.0, 12.056], [-1.531, 2.063, 12.056], [-3.063, 4.126, 12.056], [-4.594, 6.189, 12.056], [-0.51, 4.421, 12.056], [-2.042, 6.484, 12.056], [-3.573, 8.547, 12.056], [-1.021, 8.842, 12.056], [-8.848, -1.768, 9.529], [-6.296, -1.474, 9.529], [-7.827, 0.589, 9.529], [-9.359, 2.652, 9.529], [-5.275, 0.884, 9.529], [-6.806, 2.947, 9.529], [-8.338, 5.01, 9.529], [-2.722, 1.179, 9.529], [-4.254, 3.242, 9.529], [-5.785, 5.305, 9.529], [-7.317, -3.831, 9.529], [-0.17, 1.474, 9.529], [-1.702, 3.537, 9.529], [-3.233, 5.6, 9.529], [-4.764, 7.663, 9.529], [-0.681, 5.894, 9.529], [-2.212, 7.958, 9.529], [-3.744, -1.179, 9.529], [-1.191, 10.315, 9.529], [-8.678, -3.242, 7.0], [-6.126, -2.947, 7.0], [-7.657, -0.884, 7.0], [-9.188, 1.179, 7.0], [-5.105, -0.589, 7.0], [-6.636, 1.474, 7.0], [-8.168, 3.537, 7.0], [-2.552, -0.295, 7.0], [-4.084, 1.768, 7.0], [-5.615, 3.831, 7.0], [-7.147, 5.894, 7.0], [0.0, 0.0, 7.0], [-1.531, 2.063, 7.0], [-3.063, 4.126, 7.0], [-4.594, 6.189, 7.0], [-0.51, 4.421, 7.0], [-2.042, 6.484, 7.0], [-3.573, 8.547, 7.0], [-1.021, 8.842, 7.0]]}, "structure_after_dft": {"cell_A": [[0.0, 11.199, 0.0], [-9.699, -5.6, 0.0], [0.0, 0.0, 30.637]], "symbols": ["W", "S", "Se", "W", "S", "Se", "W", "S", "Se", "W", "S", "Se", "W", "S", "Se", "W", "S", "Se", "W", "S", "Se", "W", "S", "Se", "W", "S", "Se", "W", "S", "Se", "W", "S", "Se", "W", "S", "Se", "Zn", "Zn", "Zn", "Zn", "Zn", "Zn", "Zn", "Zn", "Zn", "Zn", "Zn", "Zn", "Zn", "Zn", "Zn", "Zn", "Zn", "Zn", "Zn", "Zn", "Zn", "Zn", "Zn", "Zn", "Zn", "Zn", "Zn", "Zn", "Zn", "Zn", "Zn", "Zn", "Zn", "Zn", "Zn", "Zn", "Zn", "Zn", "Zn", "Zn", "Zn", "Zn", "Zn", "Zn", "Zn", "Zn", "Zn", "Zn", "Zn", "Zn", "Zn", "Zn", "Zn", "Zn", "Zn", "Zn", "Zn", "Zn", "Zn", "Zn", "Zn", "Zn", "Zn", "Zn", "Zn", "Zn", "Zn", "Zn", "Zn", "Zn", "Zn", "Zn", "Zn", "Zn", "Zn", "Zn", "Zn", "Zn", "Zn", "Zn", "Zn", "Zn", "Zn", "Zn", "Zn", "Zn", "Zn", "Zn", "Zn", "Zn", "Zn", "Zn", "Zn", "Zn", "Zn"], "positions_A": [[-8.255, -2.438, 21.963], [-8.257, -0.572, 23.494], [-8.252, -0.573, 20.263], [-5.022, -2.438, 21.966], [-5.022, -0.571, 23.497], [-5.023, -0.571, 20.268], [-6.64, 0.362, 21.966], [-6.64, 2.23, 23.493], [-6.639, 2.224, 20.262], [-8.256, 3.162, 21.961], [-8.255, 5.028, 23.491], [-8.255, 5.029, 20.259], [-3.406, 0.364, 21.966], [-3.406, 2.231, 23.494], [-3.409, 2.228, 20.262], [-5.023, 3.162, 21.962], [-5.022, 5.029, 23.492], [-5.021, 5.028, 20.259], [-6.638, 5.961, 21.961], [-6.639, 7.827, 23.494], [-6.635, 7.831, 20.263], [-0.173, 0.363, 21.961], [-0.174, 2.229, 23.492], [-0.172, 2.23, 20.26], [-1.79, 3.162, 21.961], [-1.79, 5.028, 23.492], [-1.789, 5.029, 20.259], [-3.405, 5.962, 21.962], [-3.404, 7.828, 23.494], [-3.406, 7.832, 20.263], [-0.173, 5.962, 21.962], [-0.173, 7.828, 23.492], [-0.174, 7.828, 20.259], [-1.789, 8.763, 21.962], [-1.788, 10.629, 23.493], [-1.793, 10.631, 20.262], [-8.679, -3.243, 16.96], [-6.13, -2.95, 17.032], [-7.661, -0.883, 17.035], [-9.19, 1.18, 16.953], [-5.106, -0.59, 17.113], [-6.639, 1.475, 17.013], [-8.169, 3.537, 16.931], [-2.554, -0.296, 16.999], [-4.085, 1.768, 17.009], [-5.618, 3.83, 16.95], [-7.149, 5.894, 16.937], [-0.0, -0.001, 16.932], [-1.531, 2.062, 16.952], [-3.065, 4.126, 16.951], [-4.598, 6.188, 16.962], [-0.512, 4.421, 16.957], [-2.044, 6.484, 16.954], [-3.576, 8.545, 17.023], [-1.022, 8.842, 16.952], [-8.848, -1.768, 14.488], [-6.296, -1.474, 14.488], [-7.827, 0.589, 14.488], [-9.359, 2.652, 14.488], [-5.275, 0.884, 14.488], [-6.806, 2.947, 14.488], [-8.338, 5.01, 14.488], [-2.722, 1.179, 14.488], [-4.254, 3.242, 14.488], [-5.785, 5.305, 14.488], [-7.317, -3.831, 14.488], [-0.17, 1.474, 14.488], [-1.702, 3.537, 14.488], [-3.233, 5.6, 14.488], [-4.764, 7.663, 14.488], [-0.681, 5.894, 14.488], [-2.212, 7.958, 14.488], [-3.744, -1.179, 14.488], [-1.191, 10.315, 14.488], [-8.678, -3.242, 12.111], [-6.126, -2.947, 12.111], [-7.657, -0.884, 12.111], [-9.188, 1.179, 12.111], [-5.105, -0.589, 12.111], [-6.636, 1.474, 12.111], [-8.168, 3.537, 12.111], [-2.552, -0.295, 12.111], [-4.084, 1.768, 12.111], [-5.615, 3.831, 12.111], [-7.147, 5.894, 12.111], [0.0, 0.0, 12.111], [-1.531, 2.063, 12.111], [-3.063, 4.126, 12.111], [-4.594, 6.189, 12.111], [-0.51, 4.421, 12.111], [-2.042, 6.484, 12.111], [-3.573, 8.547, 12.111], [-1.021, 8.842, 12.111], [-8.848, -1.768, 9.742], [-6.296, -1.474, 9.742], [-7.827, 0.589, 9.742], [-9.359, 2.652, 9.742], [-5.275, 0.884, 9.742], [-6.806, 2.947, 9.742], [-8.338, 5.01, 9.742], [-2.722, 1.179, 9.742], [-4.254, 3.242, 9.742], [-5.785, 5.305, 9.742], [-7.317, -3.831, 9.742], [-0.17, 1.474, 9.742], [-1.702, 3.537, 9.742], [-3.233, 5.6, 9.742], [-4.764, 7.663, 9.742], [-0.681, 5.894, 9.742], [-2.212, 7.958, 9.742], [-3.744, -1.179, 9.742], [-1.191, 10.315, 9.742], [-8.678, -3.242, 7.285], [-6.126, -2.947, 7.285], [-7.657, -0.884, 7.285], [-9.188, 1.179, 7.285], [-5.105, -0.589, 7.285], [-6.636, 1.474, 7.285], [-8.168, 3.537, 7.285], [-2.552, -0.295, 7.285], [-4.084, 1.768, 7.285], [-5.615, 3.831, 7.285], [-7.147, 5.894, 7.285], [0.0, 0.0, 7.285], [-1.531, 2.063, 7.285], [-3.063, 4.126, 7.285], [-4.594, 6.189, 7.285], [-0.51, 4.421, 7.285], [-2.042, 6.484, 7.285], [-3.573, 8.547, 7.285], [-1.021, 8.842, 7.285]]}}], "notes_on_the_results": {"notes": ["the sheet is polar, so its ionisation energy and affinity are those of the side that faces the contact; on the free sheet's far side the vacuum level differs from that side's by +0.71 eV, in r²SCAN"]}, "run_times": ["starting structure from the learned potential PET-MAD, 2 runs (112 to 131 atoms): 61 to 76 s each on 16 vCPUs (AMD EPYC).", "r²SCAN+rVV10 relaxation in our DFT code, 2 runs (112 to 131 atoms): 911 to 949 s each on 60 vCPUs (AMD EPYC).", "r²SCAN+rVV10 single point in our DFT code, 2 runs (112 to 131 atoms): 209 to 230 s each on 60 vCPUs (AMD EPYC).", "r²SCAN+rVV10 single points on the whole and its two parts in our DFT code, 2 runs (112 to 131 atoms): 167 to 272 s each on 60 vCPUs (AMD EPYC)."]}